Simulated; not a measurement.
{"formula": "BaY2F8", "space_group": "I-42m", "property": "electric field gradients and quadrupole couplings", "method": {"name": "r²SCAN", "program": "dft", "known_error": "In our tests on 74 crystals, 83 quadrupole couplings of various elements lay typically 10% from the measured ones, and within 25% four times in five, though small ones can be far off."}, "notes": ["The gradients are for atoms at rest. Vzz is the tensor's principal value of largest size. A coupling is the size of eQVzz/h, for the isotope's tabulated quadrupole moment Q (Stone, IAEA, INDC(NDS)-0833, 2021). A site's number counts its element's sites in the structure's order.", "The remaining notes are on the crystal's structure and ground state.", "The gap of a halide in r²SCAN is typically 25 to 35% too narrow, by our tests."], "caution": "Some of these results are doubtful; see the notes after them.", "structure": {"cell": {"a": 5.367, "c": 13.455}, "sites": [["Ba", "2a", 0, 0, 0], ["Y", "4e", 0, 0, 0.311], ["F", "8i", 0.2059, 0.2059, 0.1912], ["F", "8i", 0.2063, 0.2063, 0.4143]], "relaxed_in": "r²SCAN", "starting_structure": "a calculated one from the Materials Project"}, "values": {"sites": {"Ba": {"Vzz_1e21_V_per_m2": 4.41, "asymmetry": 0.0, "Vzz_axis": "along c", "isotope": "137Ba", "quadrupole_coupling_size_MHz": 25.2, "highest_NQR_line_MHz": 12.6}, "Y": {"Vzz_1e21_V_per_m2": 5.08, "asymmetry": 0.94}, "F1": {"Vzz_1e21_V_per_m2": 2.76, "asymmetry": 0.74}, "F2": {"Vzz_1e21_V_per_m2": 1.64, "asymmetry": 0.28}}}, "ground_state": {"method": "r²SCAN", "program": "dft", "energy_above_hull_meV_per_atom": 138, "magnetic_order": "none"}, "notes_on_the_results": {"notes": ["Where the asymmetry is near 1, Vzz's sign and axis say little.", "The remaining notes are on the crystal's structure and ground state.", "The crystal's relaxation began in space group I-4 with 11 atoms in the primitive cell, and ended within 0.03 Å of the higher symmetry of space group I-42m.", "The crystal lies 138 meV per atom above another structure of this formula, one from the Materials Project in space group C2/m."]}, "run_times": {"this_property": ["r²SCAN single point with electric field gradients (11 atoms, 200 k-points): 22 s on 4 vCPUs (Intel Xeon)."]}}